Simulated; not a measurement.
{"formula": "Ag4SnSe4", "space_group": "Cmcm", "property": "plasma frequency and Fermi velocity", "method": {"name": "r²SCAN+rVV10", "program": "The DFT code and BoltzTraP2 26.3.1", "known_error": "In our tests on 28 metals, its plasma frequencies missed the measured ones by 13% in the median and were mostly too high, most of all in the magnets Fe and FeSn, at 1.7 and 2.6 times the measured."}, "notes": ["The remaining notes are on the crystal's structure and ground state.", "The ground state's band edges weren't searched for again with spin–orbit coupling, so its gap with that may be too wide. The ground state's two gaps alone don't show whether spin–orbit coupling has inverted the bands.", "r²SCAN+rVV10 puts Cu's and Ag's filled d levels too high, so such a compound's gap is typically 0.6 to 1.1 eV too narrow, and can close."], "caution": "Some of these results are doubtful; see the notes after them.", "values": {"plasma_frequency_eV": null, "rms_fermi_velocity_1e5_m_per_s": null, "resistivity_times_mean_free_path_1e-16_ohm_m2": null}, "structure": {"cell": {"a": 11.081, "b": 9.326, "c": 8.761}, "sites": [["Ag", "8e", 0.1769, 0, 0], ["Ag", "8g", 0.1439, 0.2148, 0.25], ["Sn", "4c", 0, 0.6442, 0.25], ["Se", "8f", 0, 0.1983, 0.5117], ["Se", "8g", 0.1938, 0.4935, 0.25]], "relaxed_in": "r²SCAN+rVV10", "starting_structure": "a calculated one from the Alexandria database"}, "ground_state": {"method": "r²SCAN+rVV10", "program": "dft", "energy_above_hull_meV_per_atom": 57, "magnetic_order": "none"}, "notes_on_the_results": {"notes": ["BoltzTraP2 interpolated the bands from 10648 irreducible k-points. The sums over the Fermi surface are at 300 K, without spin–orbit coupling. The plasma frequency is Drude's, unscreened. All electrons are taken to have one mean free path λ, which isn't calculated. Correlations that make electrons heavier are left out. The figures below failed a check, so they are only a guide, and aren't given as values.", "The plasma frequency is 0.42 eV along c, 0.26 along b and 0.23 along a, with a root mean square of 0.31. The root-mean-square velocity is 3.15 × 10⁵ m/s. On their own k-mesh, these sums have 0.009 states per eV and atom at the Fermi level.", "The resistivity times λ is 1000 × 10⁻¹⁶ Ω m² along c, 3800 along b and 4700 along a, with a harmonic mean of 2100. A product of over 999 isn't given as a value, since it is only rough, and the k-mesh's noise can make it far too low.", "With under 0.02 states per eV and atom at the Fermi level the sums are unsure, since the k-meshes may miss or misjudge such small pockets of carriers. The valence and conduction bands overlap by next to nothing, if at all, so the number of carriers depends strongly on the temperature."]}, "run_times": {"this_property": ["r²SCAN+rVV10 single point with band energies, 34 runs (18 atoms, 108 k-points): from 19 s (bands at 42 k-points) to 1.8 min (bands at 710 k-points) on 16 vCPUs (AMD EPYC), summing to 45 min.", "BoltzTraP2, band interpolation and Boltzmann transport, 5 runs (18 atoms, 5 bands): from 2 s (42 irreducible k-points) to 10 s (1,452 irreducible k-points) on 4 vCPUs (AMD EPYC), summing to 19 s.", "BoltzTraP2, band interpolation and Boltzmann transport, 2 runs (18 atoms, 5 bands): 58 s (3,954 irreducible k-points) and 5.9 min (10,648 irreducible k-points) on 32 vCPUs.", "Together these used 16 vCPU-hours."]}}